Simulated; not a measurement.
{"material": "amorphous SiO₂/largely crystalline HfO₂ with an oxide layer of 50% Ce and 50% Cs, at 3.6×10¹⁴ cations/cm²", "family": "thinner and thicker dipole layers between amorphous silica and largely crystalline hafnia", "design": {"dopant": "Ce", "codopant": "Cs", "share": 50, "cations": 4}, "added_cations_1e14_per_cm2": {"Ce": 1.81, "Cs": 1.81}, "method": "Learned potentials made this structure. NEP89 quenched the two films, and PET-MAD relaxed them, and then, with every mass set to 25 u, melted the middle of the stack at 5000 K, held it at 3200 K for 4.5 ps, cooled it to 1400 K in 9 ps and then to 100 K, and relaxed it. r²SCAN at 500 eV (PAW, Γ point, dipole correction) then relaxed it for up to 12 steps, towards 0.12 eV/Å. Atoms tagged 0 stayed where the potentials put them, and those tagged 2 moved as one body. The undoped stacks' and crystalline oxides' values were calculated beforehand in the DFT code, with the same PAW files. A threshold shift is the vacuum step of a blank, which is the same stack with a layer of HfO₂, less this stack's. The blank's layer has as many cations as this one. What HSE06 adds to the blank is taken from a blank with eight. No cell was tested for whether bonds still join the silica to the hafnia.", "check_against_measurements": "At this dose the method failed its check. With La, Al and Y, mean shifts from the blank were 0.165 V off, where predicting no shift gives 0.166, though the three came out in the measured order. From the stack with no layer, which wasn't the check's zero, they were 0.05 V off. The measured values were interpolated or scaled from other doses, and the other elements and quantities are unchecked at this one. No measured shift was compared for Ce. No measured shift was compared for Cs.", "limits": "There is no silicon channel, gate metal or fixed charge, and the layer was put at the interface by hand. The potentials have no explicit long-range electrostatics. PET-MAD's energies favour large dipoles more than r²SCAN's do, so it probably exaggerates differences between layers. The slab's free faces can set its gap. The melt's height is fixed by an assumed volume for each oxide, which the added thickness mostly repeats.", "note": "This is one small glass. Its step scatters from glass to glass by 0.6 to 1.2 V, depending on the layer, so only the mean of many is a prediction. A state's shares are as the DFT code divides it among the atoms, and another division would give other shares.", "zero_of_the_shifts": "The blank only adds HfO₂ to HfO₂, which should shift nothing, yet its vacuum step lies 0.21 ± 0.05 V from that of the stack with no layer, for an unknown cause. So the zero of these shifts is unsure by about that much, and those from the blank were mostly more negative than the measured ones.", "threshold_shift_of_all_cells_V": {"mean": -0.886, "standard_error": 0.075, "cells": 119, "mean_from_the_stack_with_no_layer": -0.658}, "r2SCAN": {"vacuum_step_hafnia_less_silica_eV": -0.76, "slab_gap_eV": 1.397, "highest_filled_state_shares": {"O": 0.95, "Si": 0.0, "Hf": 0.04, "Cs": 0.0, "Ce": 0.0}, "lowest_empty_state_shares": {"O": 0.03, "Si": 0.0, "Hf": 0.0, "Cs": 0.0, "Ce": 0.97}, "threshold_shift_V": -0.972, "largest_force_left_eV_per_angstrom": 0.089, "dopants": {"Ce": {"effective_coordination_number": 4.48, "oxygen_bond_angstrom": 2.203, "share_of_its_oxygens_on_Si": 0.67, "share_of_its_oxygens_on_Hf": 0.44}, "Cs": {"effective_coordination_number": 7.11, "oxygen_bond_angstrom": 3.203, "share_of_its_oxygens_on_Si": 0.31, "share_of_its_oxygens_on_Hf": 0.88}}, "Si_O_Si_bridges": 42, "oxygens_on_one_Si": 12, "O_O_bonds": 0}, "structure_from_the_learned_potentials": {"cell_angstrom": [10.5, 10.5, 28.0], "elements": "O O O O Si O O Si Si Si O O Si O O O O Si Si O O O O O Si Si O Si O O O O O Si Si Si O Si Si Si Si O O O O O O Si O O O O O O O O O O Si Si Si O O Si O O Si O O O Si O O O O O Hf O O Hf O O O O Hf O O O O O O O Hf O Hf O Hf O O Hf O O Hf Hf Hf Hf O Hf Hf O O Hf O O Hf O O O O O O Hf Hf O Hf O O O O O Hf Hf Hf O O Hf O Hf O O Hf O O O O Cs Ce O Ce O O O Cs", "tags": "101101000001100010010001011001010111111110001101100101011110111010010001211112222122122111112211122211121112211212122121211121121212222212211222111111111", "positions_angstrom": [[2.173, 6.516, 10.304], [8.428, 9.501, 7.267], [1.282, 2.415, 9.434], [1.417, 8.782, 12.313], [6.46, 1.243, 5.79], [7.802, 6.497, 10.927], [7.334, 5.438, 5.507], [0.918, 10.482, 6.305], [5.293, 10.36, 8.035], [8.407, 6.592, 5.966], [3.147, 2.494, 5.873], [7.329, 3.043, 13.654], [7.74, 8.136, 11.051], [2.041, 4.934, 5.844], [6.105, 4.55, 7.757], [6.341, 0.931, 7.383], [5.264, 0.158, 9.635], [0.314, 2.493, 8.117], [7.405, 8.448, 7.962], [2.334, 9.436, 9.854], [0.814, 1.424, 7.027], [8.409, 8.034, 5.135], [5.873, 8.886, 7.574], [4.492, 5.173, 10.011], [0.693, 5.272, 6.711], [4.93, 8.537, 12.373], [8.188, 0.603, 13.21], [3.574, 0.929, 5.919], [9.287, 2.164, 8.51], [5.245, 2.764, 9.611], [3.861, 0.274, 7.394], [1.701, 0.78, 11.634], [2.281, 0.068, 5.406], [0.887, 9.35, 9.106], [2.395, 9.749, 11.466], [1.798, 0.585, 15.904], [9.054, 8.707, 11.759], [0.81, 6.528, 9.451], [8.676, 2.422, 10.006], [6.829, 1.499, 13.355], [0.678, 1.368, 10.525], [7.872, 6.982, 7.458], [10.147, 10.115, 5.356], [5.003, 0.852, 5.12], [6.453, 8.687, 11.868], [0.149, 7.99, 9.519], [0.218, 3.897, 7.376], [5.891, 1.478, 10.384], [3.925, 9.746, 11.931], [9.927, 5.966, 5.94], [1.153, 6.205, 7.939], [4.393, 7.192, 11.648], [7.592, 0.254, 5.13], [9.848, 2.072, 11.146], [3.555, 4.084, 7.884], [7.476, 1.397, 10.102], [2.856, 5.301, 12.382], [5.831, 1.517, 12.009], [8.872, 5.29, 10.902], [6.264, 4.364, 6.125], [3.519, 5.956, 11.062], [0.059, 0.09, 9.725], [10.188, 5.515, 9.981], [4.898, 4.13, 8.798], [8.182, 3.934, 10.319], [6.743, 2.852, 5.676], [3.355, 4.049, 6.258], [9.486, 5.094, 12.375], [0.94, 9.397, 7.508], [4.732, 4.597, 5.57], [8.635, 9.6, 5.658], [7.567, 8.636, 9.532], [4.482, 9.493, 21.064], [8.634, 7.722, 19.286], [0.696, 4.155, 18.301], [5.984, 0.876, 14.594], [8.83, 4.279, 14.131], [7.251, 0.747, 22.824], [1.953, 9.491, 20.858], [0.711, 2.493, 22.446], [7.251, 7.749, 22.836], [1.717, 2.152, 16.638], [7.251, 4.242, 22.83], [4.808, 4.247, 22.872], [4.323, 9.43, 18.648], [4.808, 7.741, 22.875], [4.486, 2.495, 21.059], [6.005, 8.022, 18.807], [7.948, 5.907, 14.641], [8.553, 4.748, 19.232], [3.273, 4.012, 19.233], [8.602, 0.165, 19.033], [5.956, 2.494, 22.453], [9.73, 9.493, 21.067], [8.56, 7.54, 15.678], [8.368, 6.307, 17.285], [1.917, 7.687, 16.689], [4.809, 0.746, 22.875], [7.202, 6.002, 20.875], [5.955, 9.493, 22.456], [2.107, 7.335, 14.752], [3.802, 8.644, 16.874], [0.689, 4.076, 16.235], [0.706, 5.994, 22.449], [5.101, 9.832, 15.501], [1.938, 2.336, 18.78], [9.929, 8.109, 14.33], [3.368, 7.744, 21.344], [5.95, 5.994, 22.456], [1.354, 9.854, 16.974], [9.24, 9.057, 17.084], [8.615, 7.745, 21.357], [0.581, 1.007, 18.995], [7.201, 9.495, 20.871], [10.096, 5.987, 18.501], [4.485, 5.996, 21.056], [10.063, 4.247, 22.877], [9.398, 3.5, 15.921], [2.004, 7.747, 22.822], [2.846, 5.899, 16.972], [9.731, 5.997, 21.063], [3.806, 5.797, 18.626], [10.444, 9.676, 18.645], [3.372, 0.738, 19.128], [3.371, 4.245, 21.341], [5.575, 5.279, 18.012], [6.931, 8.648, 16.028], [1.958, 2.496, 20.858], [3.4, 7.702, 19.262], [2.004, 4.241, 22.815], [7.098, 6.208, 18.827], [3.373, 0.744, 21.341], [8.619, 4.246, 21.356], [10.064, 0.745, 22.875], [9.734, 2.497, 21.063], [0.71, 9.491, 22.448], [5.776, 10.38, 17.586], [8.621, 0.745, 21.353], [2.004, 0.742, 22.812], [0.562, 4.673, 14.311], [7.466, 9.296, 18.116], [1.955, 6.0, 20.862], [10.062, 7.742, 22.88], [7.206, 2.5, 20.869], [0.75, 7.725, 18.511], [7.105, 2.576, 17.717], [1.086, 6.515, 13.203], [0.731, 0.545, 14.688], [10.0, 9.991, 13.2], [4.926, 8.531, 13.985], [0.256, 6.136, 16.557], [3.339, 0.354, 15.503], [4.924, 5.457, 14.645]]}, "structure_after_r2SCAN": {"cell_angstrom": [10.5, 10.5, 28.0], "elements": "O O O O Si O O Si Si Si O O Si O O O O Si Si O O O O O Si Si O Si O O O O O Si Si Si O Si Si Si Si O O O O O O Si O O O O O O O O O O Si Si Si O O Si O O Si O O O Si O O O O O Hf O O Hf O O O O Hf O O O O O O O Hf O Hf O Hf O O Hf O O Hf Hf Hf Hf O Hf Hf O O Hf O O Hf O O O O O O Hf Hf O Hf O O O O O Hf Hf Hf O O Hf O Hf O O Hf O O O O Cs Ce O Ce O O O Cs", "tags": "101101000001100010010001011001010111111110001101100101011110111010010001211112222122122111112211122211121112211212122121211121121212222212211222111111111", "positions_angstrom": [[1.962, 6.307, 10.395], [8.428, 9.501, 7.267], [1.261, 2.386, 9.45], [1.37, 8.686, 12.304], [6.46, 1.243, 5.79], [7.597, 6.342, 10.908], [7.334, 5.438, 5.507], [0.918, 10.482, 6.305], [5.293, 10.36, 8.035], [8.407, 6.592, 5.966], [3.147, 2.494, 5.873], [7.304, 2.738, 13.696], [7.626, 7.981, 11.036], [2.041, 4.934, 5.844], [6.105, 4.55, 7.757], [6.341, 0.931, 7.383], [5.222, 0.141, 9.628], [0.314, 2.493, 8.117], [7.405, 8.448, 7.962], [2.311, 9.37, 9.878], [0.814, 1.424, 7.027], [8.409, 8.034, 5.135], [5.873, 8.886, 7.574], [4.446, 5.172, 9.979], [0.693, 5.272, 6.711], [4.819, 8.428, 12.338], [8.104, 0.34, 13.1], [3.574, 0.929, 5.919], [9.287, 2.164, 8.51], [5.256, 2.764, 9.623], [3.861, 0.274, 7.394], [1.662, 0.722, 11.645], [2.281, 0.068, 5.406], [0.875, 9.32, 9.106], [2.345, 9.689, 11.495], [1.686, 0.207, 15.89], [8.988, 8.408, 11.744], [0.683, 6.478, 9.429], [8.638, 2.351, 9.995], [6.762, 1.227, 13.338], [0.652, 1.332, 10.541], [7.872, 6.982, 7.458], [10.147, 10.115, 5.356], [5.003, 0.852, 5.12], [6.348, 8.559, 11.845], [0.11, 7.97, 9.499], [0.218, 3.897, 7.376], [5.869, 1.442, 10.381], [3.869, 9.715, 11.996], [9.927, 5.966, 5.94], [1.153, 6.205, 7.939], [4.186, 7.205, 11.502], [7.592, 0.254, 5.13], [9.812, 2.04, 11.14], [3.555, 4.084, 7.884], [7.453, 1.309, 10.088], [2.885, 5.155, 12.378], [5.776, 1.408, 12.001], [8.744, 5.208, 10.848], [6.264, 4.364, 6.125], [3.424, 5.865, 11.035], [0.041, 0.054, 9.734], [9.968, 5.515, 9.828], [4.898, 4.13, 8.798], [8.07, 3.833, 10.311], [6.743, 2.852, 5.676], [3.355, 4.049, 6.258], [9.459, 4.979, 12.275], [0.94, 9.397, 7.508], [4.732, 4.597, 5.57], [8.635, 9.6, 5.658], [7.54, 8.565, 9.539], [4.156, 8.97, 20.978], [8.338, 7.19, 19.213], [0.44, 3.832, 18.193], [5.92, 0.505, 14.539], [8.851, 3.97, 14.006], [6.925, 0.223, 22.738], [1.627, 8.968, 20.772], [0.385, 1.97, 22.36], [6.925, 7.226, 22.75], [1.605, 1.773, 16.599], [6.925, 3.719, 22.744], [4.482, 3.724, 22.787], [4.115, 8.92, 18.581], [4.482, 7.218, 22.789], [4.16, 1.972, 20.973], [5.748, 7.517, 18.71], [7.915, 5.541, 14.531], [8.254, 4.247, 19.139], [2.974, 3.498, 19.15], [8.341, -0.347, 19.004], [5.63, 1.97, 22.367], [9.404, 8.969, 20.981], [8.507, 7.111, 15.65], [8.039, 5.835, 17.197], [1.696, 7.34, 16.694], [4.483, 0.222, 22.789], [6.876, 5.479, 20.789], [5.629, 8.97, 22.37], [1.931, 7.063, 14.748], [3.634, 8.172, 16.784], [0.703, 3.861, 16.173], [0.38, 5.47, 22.363], [4.998, 9.476, 15.482], [1.725, 1.818, 18.698], [9.825, 7.78, 14.288], [3.042, 7.22, 21.258], [5.624, 5.471, 22.37], [1.211, 9.446, 16.925], [9.09, 8.583, 17.089], [8.289, 7.222, 21.272], [0.283, 0.574, 18.891], [6.875, 8.972, 20.785], [9.782, 5.555, 18.43], [4.159, 5.472, 20.97], [9.737, 3.724, 22.791], [9.432, 3.216, 15.77], [1.678, 7.223, 22.736], [2.469, 5.352, 16.854], [9.405, 5.474, 20.977], [3.467, 5.271, 18.517], [10.212, 9.223, 18.687], [3.081, 0.224, 19.05], [3.045, 3.721, 21.255], [5.238, 4.783, 17.908], [6.821, 8.235, 15.965], [1.632, 1.973, 20.772], [3.116, 7.191, 19.134], [1.678, 3.717, 22.729], [6.785, 5.67, 18.73], [3.047, 0.22, 21.255], [8.293, 3.722, 21.27], [9.738, 0.222, 22.79], [9.408, 1.974, 20.977], [0.384, 8.968, 22.362], [5.573, 9.916, 17.56], [8.295, 0.222, 21.267], [1.678, 0.218, 22.726], [0.562, 4.451, 14.211], [7.248, 8.773, 18.05], [1.629, 5.477, 20.776], [9.736, 7.218, 22.794], [6.88, 1.976, 20.783], [0.509, 7.271, 18.499], [7.214, 2.066, 17.443], [1.027, 6.29, 13.116], [0.632, 0.23, 14.671], [9.903, 9.689, 13.207], [4.8, 8.229, 13.933], [-0.067, 5.883, 16.457], [3.236, -0.016, 15.508], [4.897, 5.185, 14.641]]}, "run_times": ["melt and quench of 2 cells with the learned potential PET-MAD, 64 runs (153 atoms): 3,071 to 5,132 s each on 4 vCPUs (AMD EPYC, Intel Xeon).", "r²SCAN relaxation, 125 runs (153 atoms): 310 to 4,930 s each on 16 vCPUs (AMD EPYC, Intel Xeon).", "HSE06 single point, 4 runs (153 atoms): 398 to 984 s each on 16 vCPUs (AMD EPYC, Intel Xeon).", "r²SCAN relaxation, with no result as it passed its time limit: 21,604 s on 16 vCPUs (AMD EPYC)."]}